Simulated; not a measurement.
{"material": "amorphous SiO₂/largely crystalline HfO₂ with an oxide layer of 75% Nb and 25% Sn", "family": "dipole layers between amorphous silica and largely crystalline hafnia", "design": {"dopant": "Nb", "codopant": "Sn", "share": 25}, "added_cations_1e14_per_cm2": {"Nb": 5.44, "Sn": 1.81}, "method": "Learned potentials made this structure. NEP89 quenched the two films, and PET-MAD relaxed them, and then, with every mass set to 25 u, melted the middle of the stack at 5000 K, held it at 3200 K for 4.5 ps, cooled it to 1400 K in 9 ps and then to 100 K, and relaxed it. r²SCAN at 500 eV (PAW, Γ point, dipole correction) then relaxed it for up to 12 steps, towards 0.12 eV/Å. Atoms tagged 0 stayed where the potentials put them, and those tagged 2 moved as one body. The undoped stacks' and crystalline oxides' values were calculated beforehand in the DFT code, with the same PAW files. A threshold shift is the vacuum step of a blank, which is the same stack with a layer of HfO₂, less this stack's.", "check_against_measurements": "This method missed its check: for six elements, differences between mean shifts were 0.32 V off, where 0.25 was allowed and predicting no change gives 0.44. That supports a large change's direction, and not its size. The other quantities are unchecked. No measured shift was compared for Nb. No measured shift was compared for Sn.", "limits": "There is no silicon channel, gate metal or fixed charge, and the layer was put at the interface by hand. The potentials have no explicit long-range electrostatics. PET-MAD's energies favour large dipoles more than r²SCAN's do, so it probably exaggerates differences between layers. The slab's free faces can set its gap. The melt's height is fixed by an assumed volume for each oxide, which the added thickness mostly repeats.", "note": "This is one small glass. Its step scatters from glass to glass by 0.6 to 1.2 V, depending on the layer, so only the mean of many is a prediction. A state's shares are as the DFT code divides it among the atoms, and another division would give other shares.", "zero_of_the_shifts": "The blank only adds HfO₂ to HfO₂, which should shift nothing, yet its vacuum step lies 0.26 ± 0.05 V from that of the stack with no layer, for an unknown cause. So the zero of these shifts is unsure by about that much, and those from the blank were mostly more negative than the measured ones. This layer's mean shift is negative from the blank and positive from the stack with no layer, so the calculation doesn't show which way it moves a threshold.", "threshold_shift_of_all_cells_V": {"mean": -0.261, "standard_error": 0.077, "cells": 123, "mean_from_the_stack_with_no_layer": 0.012}, "r2SCAN": {"vacuum_step_hafnia_less_silica_eV": -1.457, "slab_gap_eV": 2.854, "highest_filled_state_shares": {"O": 0.95, "Si": 0.0, "Hf": 0.05, "Sn": 0.0, "Nb": 0.0}, "lowest_empty_state_shares": {"O": 0.38, "Si": 0.01, "Hf": 0.02, "Sn": 0.11, "Nb": 0.47}, "threshold_shift_V": -0.401, "largest_force_left_eV_per_angstrom": 0.39, "dopants": {"Nb": {"effective_coordination_number": 4.9, "oxygen_bond_angstrom": 1.933, "share_of_its_oxygens_on_Si": 0.08, "share_of_its_oxygens_on_Hf": 0.65}, "Sn": {"effective_coordination_number": 4.77, "oxygen_bond_angstrom": 2.012, "share_of_its_oxygens_on_Si": 0.3, "share_of_its_oxygens_on_Hf": 0.4}}, "Si_O_Si_bridges": 45, "oxygens_on_one_Si": 6, "O_O_bonds": 0}, "structure_from_the_learned_potentials": {"cell_angstrom": [10.5, 10.5, 30.0], "elements": "O O Si O Si O O O O O Si Si O O O O O O O Si O O Si O O O O O Si O O O O Si O Si O Si O O Si O O O Si O O O Si O Si Si Si Si Si O O O O O O O O O Si Si Si Si O Si O Si Hf O O O Hf Hf O O O O O O Hf Hf O O O O O O O O O O O O O O O Hf Hf O O Hf Hf O O Hf Hf O O O Hf O O Hf Hf Hf O Hf O O O O O Hf O O Hf Hf O Hf O O O O Hf Hf O O Hf Hf O O O Sn Nb Sn O O O O O O O Nb O Nb O O Nb O O Nb Nb O O O O", "tags": "000100110111100000111011001101010000010101100100101111111100111110000000112212212121222121111221222222112111122221221122112121122211211112121112111111111111111111111111111", "positions_angstrom": [[3.497, 2.172, 6.369], [4.709, 10.22, 8.696], [0.591, 2.062, 8.731], [7.531, 2.643, 9.48], [2.102, 1.363, 6.379], [1.678, 7.81, 5.271], [0.797, 1.906, 10.309], [4.481, 2.337, 13.163], [9.574, 1.588, 8.387], [8.472, 0.505, 10.645], [6.767, 4.005, 9.89], [0.017, 5.409, 11.704], [3.663, 5.937, 10.5], [1.025, 2.388, 5.714], [9.637, 4.157, 6.462], [4.038, 8.484, 5.923], [7.383, 0.137, 8.338], [5.687, 0.768, 6.529], [4.914, 8.24, 10.83], [2.928, 5.081, 11.649], [10.474, 5.909, 10.152], [10.448, 8.305, 9.004], [4.658, 1.013, 9.69], [7.748, 4.916, 10.838], [1.365, 6.654, 7.652], [8.922, 6.267, 8.083], [8.315, 7.446, 10.297], [2.371, 8.04, 9.914], [2.509, 8.99, 6.029], [5.833, 0.883, 10.78], [2.26, 10.498, 5.504], [3.264, 1.15, 10.431], [4.19, 7.248, 8.3], [8.236, 1.189, 9.206], [9.948, 6.637, 5.736], [6.011, 10.142, 7.67], [7.526, 5.428, 6.042], [3.868, 7.413, 9.895], [5.747, 3.474, 6.444], [6.497, 4.084, 13.45], [4.978, 2.168, 6.984], [9.303, 6.252, 12.428], [10.145, 3.839, 11.903], [4.911, 2.234, 8.627], [9.001, 5.64, 6.591], [6.671, 6.9, 12.249], [5.216, 6.1, 6.404], [1.629, 1.094, 7.928], [2.168, 2.098, 11.138], [0.963, 3.523, 8.091], [5.844, 8.301, 12.182], [9.55, 7.0, 9.351], [5.172, 3.697, 12.587], [3.058, 1.897, 13.9], [7.973, 6.4, 11.489], [2.587, 3.649, 10.989], [4.055, 4.875, 12.798], [2.014, 1.653, 12.664], [6.573, 4.87, 8.497], [2.074, 9.091, 7.582], [5.576, 3.661, 10.98], [6.923, 9.513, 12.164], [9.52, 10.21, 15.936], [3.103, 0.566, 14.79], [7.163, 0.503, 11.62], [6.244, 4.941, 6.89], [4.938, 7.596, 6.932], [1.471, 7.997, 8.577], [6.199, 8.6, 7.204], [1.042, 6.544, 6.053], [1.518, 5.007, 5.769], [0.704, 3.779, 6.489], [0.716, 6.484, 19.702], [8.127, 10.34, 20.971], [6.314, 6.501, 22.914], [9.814, 3.978, 22.724], [6.312, 4.209, 20.59], [8.064, 5.386, 23.206], [8.059, 9.265, 24.659], [0.419, 7.16, 17.848], [6.314, 3.977, 22.722], [8.148, 5.097, 21.055], [2.813, 6.5, 22.915], [6.28, 1.065, 18.477], [4.563, 5.387, 23.206], [1.062, 0.138, 23.191], [8.067, 6.826, 24.726], [8.71, 4.335, 14.554], [9.813, 1.258, 22.906], [6.381, 6.551, 15.055], [8.366, 2.115, 16.458], [3.04, 7.258, 14.779], [9.291, 7.413, 20.056], [4.561, 9.266, 24.663], [4.563, 6.825, 24.729], [6.328, 6.14, 19.474], [6.31, 9.229, 22.71], [4.562, 4.012, 24.675], [9.814, 6.504, 22.904], [4.561, 1.57, 24.72], [9.814, 9.232, 22.708], [6.314, 7.976, 24.296], [4.394, 6.311, 18.871], [3.967, 8.051, 19.655], [2.813, 9.227, 22.709], [8.146, 6.309, 18.807], [9.547, 3.492, 20.733], [0.973, 2.61, 20.806], [4.61, 9.298, 16.304], [1.062, 5.386, 23.204], [9.814, 7.974, 24.291], [1.064, 4.012, 24.676], [1.063, 1.57, 24.722], [0.965, 5.064, 21.134], [2.813, 7.975, 24.296], [2.812, 1.253, 22.904], [2.65, 0.072, 18.841], [0.988, 1.253, 19.227], [9.813, 2.72, 24.304], [6.313, 2.719, 24.302], [9.656, 2.273, 18.961], [9.832, 9.282, 20.573], [8.062, 4.012, 24.678], [9.724, 4.873, 19.05], [2.811, 3.976, 22.72], [10.221, 9.949, 18.678], [4.457, 5.078, 21.057], [4.561, 0.137, 23.19], [1.058, 6.825, 24.726], [6.313, 1.253, 22.908], [2.984, 10.432, 16.677], [2.65, 3.982, 20.48], [8.063, 1.57, 24.724], [2.958, 9.429, 20.508], [0.993, 0.057, 20.979], [5.154, 2.556, 20.195], [2.087, 2.975, 18.722], [1.062, 9.265, 24.662], [1.484, 6.973, 15.988], [8.063, 0.14, 23.19], [4.635, 0.026, 21.062], [8.222, 7.984, 17.653], [6.408, 0.938, 20.457], [2.813, 2.719, 24.3], [2.472, 3.11, 14.799], [0.036, 3.383, 16.588], [1.531, 5.7, 12.237], [8.745, 3.08, 13.036], [7.028, 4.86, 15.254], [2.188, 3.314, 16.738], [4.604, 6.7, 16.984], [7.461, 1.645, 12.727], [7.74, 2.522, 20.948], [2.056, 5.247, 16.61], [7.235, 3.69, 18.7], [8.187, 5.264, 16.927], [4.52, 4.222, 18.546], [10.05, 1.482, 15.787], [2.502, 5.652, 19.302], [8.912, 3.513, 17.63], [10.139, 7.594, 15.501], [10.014, 1.822, 14.02], [9.831, 8.657, 17.029], [1.251, 8.126, 20.587], [6.022, 3.63, 16.262], [4.724, 7.728, 15.341], [5.423, 2.699, 17.92], [3.912, 1.951, 17.074], [5.061, 8.426, 13.559], [1.226, 1.244, 16.85], [1.677, 8.941, 16.578]]}, "structure_after_r2SCAN": {"cell_angstrom": [10.5, 10.5, 30.0], "elements": "O O Si O Si O O O O O Si Si O O O O O O O Si O O Si O O O O O Si O O O O Si O Si O Si O O Si O O O Si O O O Si O Si Si Si Si Si O O O O O O O O O Si Si Si Si O Si O Si Hf O O O Hf Hf O O O O O O Hf Hf O O O O O O O O O O O O O O O Hf Hf O O Hf Hf O O Hf Hf O O O Hf O O Hf Hf Hf O Hf O O O O O Hf O O Hf Hf O Hf O O O O Hf Hf O O Hf Hf O O O Sn Nb Sn O O O O O O O Nb O Nb O O Nb O O Nb Nb O O O O", "tags": "000100110111100000111011001101010000010101100100101111111100111110000000112212212121222121111221222222112111122221221122112121122211211112121112111111111111111111111111111", "positions_angstrom": [[3.497, 2.172, 6.369], [4.709, 10.22, 8.696], [0.591, 2.062, 8.731], [7.536, 2.645, 9.48], [2.102, 1.363, 6.379], [1.678, 7.81, 5.271], [0.802, 1.901, 10.308], [4.472, 2.316, 13.178], [9.574, 1.588, 8.387], [8.465, 0.5, 10.645], [6.764, 4.0, 9.888], [0.001, 5.373, 11.711], [3.657, 5.917, 10.493], [1.025, 2.388, 5.714], [9.637, 4.157, 6.462], [4.038, 8.484, 5.923], [7.383, 0.137, 8.338], [5.687, 0.768, 6.529], [4.912, 8.21, 10.833], [2.928, 5.045, 11.633], [10.453, 5.89, 10.162], [10.448, 8.305, 9.004], [4.656, 1.01, 9.689], [7.724, 4.921, 10.84], [1.365, 6.654, 7.652], [8.922, 6.267, 8.083], [8.318, 7.44, 10.313], [2.369, 8.026, 9.914], [2.509, 8.99, 6.029], [5.834, 0.88, 10.772], [2.26, 10.498, 5.504], [3.268, 1.115, 10.448], [4.19, 7.248, 8.3], [8.236, 1.189, 9.206], [9.948, 6.637, 5.736], [6.011, 10.142, 7.67], [7.526, 5.428, 6.042], [3.861, 7.394, 9.893], [5.747, 3.474, 6.444], [6.496, 4.06, 13.443], [4.978, 2.168, 6.984], [9.298, 6.222, 12.444], [10.098, 3.809, 11.93], [4.911, 2.234, 8.627], [9.001, 5.64, 6.591], [6.687, 6.902, 12.287], [5.216, 6.1, 6.404], [1.629, 1.094, 7.928], [2.17, 2.07, 11.146], [0.963, 3.523, 8.091], [5.84, 8.287, 12.18], [9.549, 6.996, 9.356], [5.162, 3.667, 12.582], [3.048, 1.866, 13.923], [7.974, 6.392, 11.501], [2.624, 3.608, 10.972], [4.052, 4.85, 12.789], [2.006, 1.652, 12.679], [6.573, 4.87, 8.497], [2.074, 9.091, 7.582], [5.574, 3.637, 10.978], [6.905, 9.505, 12.156], [9.56, 10.045, 15.892], [3.089, 0.529, 14.809], [7.158, 0.493, 11.618], [6.244, 4.941, 6.89], [4.938, 7.596, 6.932], [1.471, 7.997, 8.577], [6.199, 8.6, 7.204], [1.042, 6.544, 6.053], [1.518, 5.007, 5.769], [0.704, 3.779, 6.489], [0.569, 6.409, 19.798], [7.968, 10.235, 21.019], [6.136, 6.382, 22.968], [9.636, 3.859, 22.778], [6.147, 4.131, 20.613], [7.885, 5.267, 23.26], [7.881, 9.146, 24.714], [0.592, 7.19, 17.982], [6.135, 3.858, 22.776], [7.976, 5.02, 21.068], [2.635, 6.381, 22.97], [6.206, 0.945, 18.541], [4.385, 5.268, 23.26], [0.884, 0.019, 23.246], [7.888, 6.707, 24.78], [8.65, 4.248, 14.65], [9.634, 1.138, 22.96], [6.086, 6.411, 15.272], [8.322, 1.948, 16.532], [2.947, 7.249, 14.625], [9.149, 7.321, 20.085], [4.382, 9.147, 24.718], [4.385, 6.706, 24.783], [6.138, 6.071, 19.428], [6.132, 9.11, 22.765], [4.383, 3.893, 24.729], [9.635, 6.384, 22.958], [4.383, 1.451, 24.775], [9.635, 9.113, 22.763], [6.136, 7.856, 24.351], [4.176, 6.218, 18.874], [3.805, 7.887, 19.836], [2.635, 9.108, 22.764], [7.994, 6.186, 18.855], [9.388, 3.405, 20.775], [0.796, 2.497, 20.862], [4.61, 9.278, 16.273], [0.884, 5.267, 23.259], [9.635, 7.855, 24.345], [0.886, 3.893, 24.731], [0.884, 1.45, 24.777], [0.763, 4.945, 21.196], [2.635, 7.856, 24.351], [2.634, 1.134, 22.959], [2.534, -0.042, 18.894], [0.867, 1.122, 19.273], [9.635, 2.6, 24.358], [6.134, 2.6, 24.356], [9.541, 2.213, 18.995], [9.686, 9.188, 20.612], [7.883, 3.893, 24.733], [9.601, 4.804, 19.072], [2.633, 3.857, 22.775], [10.121, 9.88, 18.736], [4.292, 4.924, 21.103], [4.383, 0.018, 23.244], [0.88, 6.706, 24.78], [6.134, 1.134, 22.962], [2.972, 10.375, 16.697], [2.447, 3.86, 20.568], [7.884, 1.451, 24.779], [2.807, 9.323, 20.579], [0.839, -0.036, 21.035], [5.043, 2.464, 20.147], [2.013, 2.837, 18.8], [0.883, 9.146, 24.717], [1.691, 6.876, 16.154], [7.884, 0.021, 23.245], [4.466, -0.051, 21.119], [8.296, 7.805, 17.644], [6.267, 0.83, 20.523], [2.634, 2.6, 24.354], [2.49, 3.062, 14.857], [-0.043, 3.293, 16.623], [1.524, 5.636, 12.217], [8.705, 3.068, 13.083], [6.932, 4.754, 15.315], [2.142, 3.156, 16.799], [3.912, 6.838, 17.023], [7.445, 1.617, 12.742], [7.584, 2.433, 20.989], [1.994, 5.067, 16.686], [7.131, 3.62, 18.723], [8.06, 5.16, 16.954], [4.487, 4.175, 18.476], [9.971, 1.345, 15.808], [2.343, 5.504, 19.398], [8.871, 3.426, 17.633], [10.286, 7.341, 15.611], [9.946, 1.784, 14.062], [9.902, 8.503, 17.014], [1.077, 8.031, 20.718], [6.005, 3.456, 16.24], [4.6, 7.712, 15.29], [5.393, 2.6, 17.986], [3.854, 1.861, 17.137], [5.05, 8.42, 13.56], [1.171, 1.184, 16.869], [1.632, 8.953, 16.586]]}, "run_times": ["melt and quench of 2 cells with the learned potential PET-MAD, 64 runs (171 atoms): 3,361 to 6,929 s each on 4 vCPUs (AMD EPYC, Intel Xeon).", "r²SCAN relaxation, 128 runs (171 atoms): 155 to 892 s each on 16 vCPUs (AMD EPYC, Intel Xeon).", "HSE06 single point, 4 runs (171 atoms): 633 to 824 s each on 16 vCPUs (AMD EPYC, Intel Xeon)."]}